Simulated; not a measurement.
{"formula": "MgCdCr4Se8", "space_group": "F-43m", "property": "magnetic ordering temperature, exchange couplings and magnons", "method": {"name": "r²SCAN fit to collinear orders' energies, with a classical Monte Carlo", "program": "The DFT code and UppASD 6.0.2", "known_error": "On insulators in our tests, it came within a quarter of the measured ordering temperature for 8 of 17, and was mostly too high."}, "notes": ["The couplings are from the energies of collinear orders, with the relaxed crystal held. 11 runs were made, in cells of up to 28 atoms. The k-meshes have 32 to 64 points.", "The magnons are from linear spin-wave theory without anisotropy.", "The Curie–Weiss temperature is much rougher than an ordering temperature, and can have the wrong sign where couplings compete.", "A coupling's neighbours are the number of such pairs that an atom of its first site has, on average.", "With the same couplings, quantum spins S would have mean-field and Curie–Weiss temperatures (S + 1)/S times as large as these classical ones.", "For Cr, Mn, Fe and Ni, r²SCAN's couplings are about 1.2 to 2.2 times too strong (judging by Alaei et al., arXiv:2504.15764). Classical spins order too low, which partly hides that in the temperature.", "The remaining notes are on the crystal's structure and ground state.", "r²SCAN can choose the wrong magnetic order, or give one to a crystal that really has none."], "caution": "The crystal's structure or ground state is in some doubt; see the notes after the results.", "values": {"curie_temperature_K": 158, "mean_field_temperature_K": 280, "curie_weiss_temperature_K": 280, "model_keeps_the_order": true, "magnon_bandwidth_meV": 74, "spin_wave_stiffness_meV_Å2": 70, "exchange_stiffness_pJ_per_m": 1.1, "mean_spins_with_what_they_induce_μB": {"Cr": 3.0}, "chief_couplings": [{"pair": "Cr–Cr", "distance_Å": 3.79, "neighbours": 3, "J_meV": 12.3}, {"pair": "Cr–Cr", "distance_Å": 3.82, "neighbours": 3, "J_meV": 14.8}, {"pair": "Cr–Cr", "distance_Å": 6.59, "neighbours": 12, "J_meV": 0.18}, {"pair": "Cr–Cr", "distance_Å": 7.61, "neighbours": 6, "J_meV": -1.3}, {"pair": "Cr–Cr", "distance_Å": 7.61, "neighbours": 6, "J_meV": -0.48}]}, "structure": {"cell": {"a": 10.765}, "sites": [["Mg", "4a", 0, 0, 0], ["Cd", "4c", 0.25, 0.25, 0.25], ["Cr", "16e", 0.6255, 0.6255, 0.6255], ["Se", "16e", 0.3897, 0.3897, 0.3897], ["Se", "16e", 0.8627, 0.8627, 0.8627]], "relaxed_in": "r²SCAN", "starting_structure": "a calculated one, made by putting other elements into a structure from the Materials Project or the Crystallography Open Database and relaxing it with the learned potential PET-OMat"}, "ground_state": {"method": "r²SCAN", "program": "dft", "energy_above_hull_meV_per_atom": 0, "magnetic_order": "ferromagnetic"}, "notes_on_the_results": {"notes": ["They are fitted to E = −Σ J e·e over pairs of unit vectors, so a positive J favours parallel spins. There are 5 couplings, out to 7.6 Å, which take in those of longer bonds. The fit misses the energies by 0.32 meV per spin, where those energies span 56 meV per spin.", "All of one atom's couplings add up to: Cr +72.4 meV.", "In the model this order is stable against every small turn, so no spiral, canting or other order lies lower.", "The remaining notes are on the crystal's structure and ground state.", "Without a U, the gap in r²SCAN of a compound with moments on an open d shell can be several times too narrow."]}, "run_times": {"this_property": ["r²SCAN single point, 3 runs (14 atoms, 4×4×4 k-mesh, spin-polarised): 28 to 49 s each on 4 vCPUs (Intel Xeon), summing to 1.9 min.", "r²SCAN single point, 8 runs (28 atoms, spin-polarised): from 15 s to 54 s (both of those: 36 k-points) on 16 vCPUs (Intel Xeon), summing to 4.7 min.", "UppASD, classical Heisenberg Monte Carlo temperature scan with the model's ground state and spin waves (4 spins and 60 couplings per cell, supercells of some thousands of spins): 27 s on 16 vCPUs (AMD EPYC).", "Together these used 89 vCPU-minutes."]}}